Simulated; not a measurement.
{"formula": "Cs2Mn3Cl8", "space_group": "C2/m", "property": "magnetic ground state among collinear orders", "method": {"name": "r²SCAN+U+rVV10 (U = 1.7 eV on Mn)", "program": "dft", "known_error": "On oxides and halides with a U in our tests, it told rightly whether a magnet has a net moment or is an antiferromagnet in 158 of 184, missed measured ordered moments by 0.3 μB on average, and gave an order to 10 of 11 that really have none. Its competing phases and elements may have used any of our builds. Put on one zero, their energies agreed within 0.13 meV per atom in nine of ten, but about one magnetic run in fifty ended in another state."}, "notes": ["The moments are spins alone, and a site's is that within a sphere whose radius is about 0.4 of its atom's shortest bond.", "A label such as Mn1 counts that element's sites, in the structure's order.", "In our tests on five chlorides and bromides, the gap in r²SCAN with a U was up to 1.5 eV too narrow."], "caution": "Some of these results are doubtful; see the notes after them.", "structure": {"cell": {"a": 16.378, "b": 7.595, "c": 6.577, "beta": 106.64}, "sites": [["Cs", "4i", 0.2617, 0, 0.8284], ["Mn", "2a", 0, 0, 0], ["Mn", "4h", 0, 0.2601, 0.5], ["Cl", "4i", 0.0898, 0, 0.3937], ["Cl", "4i", 0.4009, 0, 0.5446], ["Cl", "8j", 0.0861, 0.2323, 0.8829]], "relaxed_in": "r²SCAN+U+rVV10 (U = 1.7 eV on Mn)", "starting_structure": "a calculated one from the Alexandria database"}, "values": {"magnetic_order": "antiferromagnetic", "kind_of_order_is_decided_in_this_method": true, "net_moment_μB_per_formula_unit": 0.0, "site_moments_μB": {"Mn1": [4.48, -4.48], "Mn2": [4.49, -4.49], "Cl1": [0.06, -0.06], "Cl3": [0.05, -0.05]}, "list_of_orders": [{"order": "the ground state's order (spins opposed in all of the Mn2–Mn2 pairs at 3.64 Å, none of the Mn1–Mn2 pairs at 3.84 Å, none of the Mn2–Mn2 pairs at 3.95 Å and half of the Mn1–Mn2 pairs at 8.11 Å)", "energy_meV_per_magnetic_atom": -0.7}, {"order": "spins opposed in none of the Mn2–Mn2 pairs at 3.64 Å, none of the Mn1–Mn2 pairs at 3.84 Å, none of the Mn2–Mn2 pairs at 3.95 Å and all of the Mn1–Mn2 pairs at 8.11 Å", "energy_meV_per_magnetic_atom": 0.0}, {"order": "parallel spins", "energy_meV_per_magnetic_atom": 0}]}, "ground_state": {"method": "r²SCAN+U+rVV10", "program": "dft", "energy_above_hull_meV_per_atom": 65}, "notes_on_the_results": {"notes": ["By their coarse meshes of k-points, the list's energies can be several meV off.", "Spins are opposed in all of the Mn2–Mn2 pairs at 3.64 Å and in none of the Mn1–Mn2 pairs at 3.84 Å. The spins form (110) layers 1.8 to 3.3 Å apart, three up and three down.", "This is the lowest state found from 12 collinear starts. The list's distances and energies, per Mn, are from rougher runs with fewer k-points, on the structure relaxed from parallel spins. With the full k-points, and relaxed only where that promised a gain, this state lies 0.7 meV per Mn below parallel spins. Relaxing this order promised next to no gain, so its structure is the one to which the parallel start relaxed. The list leaves out further states, from +1.0 up."]}}